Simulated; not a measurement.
{"formula": "Ag2GaBSe4", "space_group": "I-4", "property": "band gap under pressure", "method": {"name": "r²SCAN, from cells of slightly less and more volume with the shape and atoms relaxed, at 0 K", "program": "dft", "known_error": "In our tests of r²SCAN on nine mostly stiff crystals without moments, the gap's dE/d ln V was on average 1.0 eV from the measured one and its dE/dP 7 meV per GPa, though a soft crystal's error per GPa can be many times that."}, "notes": ["The remaining notes are on the crystal's structure and ground state.", "r²SCAN puts Cu's and Ag's filled d levels too high, so such a compound's gap is typically 0.6 to 1.1 eV too narrow, and can close."], "values": {"gap_slope_with_pressure_meV_per_GPa": 68.9, "gap_slope_with_log_volume_eV": -4.57, "least_direct_gap_slope_with_log_volume_eV": -4.05, "hydrostatic_bulk_modulus_GPa": 66.3}, "structure": {"cell": {"a": 5.883, "c": 10.154}, "sites": [["Ag", "2a", 0, 0, 0], ["Ag", "2c", 0, 0.5, 0.25], ["Ga", "2b", 0, 0, 0.5], ["B", "2d", 0, 0.5, 0.75], ["Se", "8g", 0.1935, 0.2786, 0.6366]], "relaxed_in": "r²SCAN", "starting_structure": "a calculated one from the Alexandria database"}, "ground_state": {"method": "r²SCAN", "program": "dft", "energy_above_hull_meV_per_atom": 29, "band_gap_eV": 1.33, "magnetic_order": "none"}, "notes_on_the_results": {"notes": ["With 2% less and more volume (steps of 0.02 in ln V), and the shape and atoms relaxed, the pressure changes by +1.39 and −1.26 GPa, which is a bulk modulus of 66.3 GPa. Each 1% of volume changes a by 0.26% and c by 0.48%.", "The r²SCAN gap changes by +92 meV when squeezed and by −90 meV when stretched, so dE/d ln V is −4.57 eV and dE/dP is 68.9 meV per GPa.", "The least direct gap changes by +82 meV when squeezed and by −80 meV when stretched, so its dE/d ln V is −4.05 eV and its dE/dP is 61.0 meV per GPa."]}, "run_times": {"this_property": ["r²SCAN relaxation in a fixed cell, 7 runs (8 atoms, 245 k-points): from 7 s (1 step) to 13 s (2 steps) on 16 vCPUs (AMD EPYC), summing to 71 s.", "r²SCAN single point with band energies, 3 runs (8 atoms, 4×4×4 k-mesh, bands at 46 k-points): 10 to 11 s each on 4 vCPUs (AMD EPYC), summing to 32 s.", "Together these used 21 vCPU-minutes."]}}